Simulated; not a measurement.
{"formula": "Ca4LaO(BO3)3", "space_group": "Cm", "property": "spontaneous polarisation and its reversal", "method": {"name": "r²SCAN, by the Berry phase along a path from a relaxed non-polar structure, at 0 K", "program": "The DFT code, with our own scripts for that structure, the path, the branch and the barrier", "known_error": "No measurement tests this route's polarisation, but those of 22 ferroelectric phases were typically 28% from the measured ones in our tests."}, "notes": ["The polarisation by this route is the change from the reference, a non-polar structure halfway to the reversed crystal, on the one branch that the Berry phase follows over 8 points of a path from there to the crystal, which are interpolated and not relaxed. It is the charge that this route carries, and one that moves other atoms, or turns whole molecules, can give another size or the opposite sign.", "The components add as vectors along the cell's oblique axes, and so aren't projections.", "The reference was relaxed with its symmetry held, and is given with its own axes, origin and order of sites.", "The ideal field comes from the path's steepest slope of the energy against the polarisation, with the whole crystal turning over at once. Real crystals switch at far lower fields, by moving the walls between domains, if they don't break down first.", "Of two possible references that were found, DFT was given only the one that a learned potential, PET-OMat, chose after relaxing each itself. No value here is the potential's.", "The remaining notes are on the crystal's structure and ground state.", "The gap in r²SCAN is typically 20 to 30% too narrow, by our tests."], "caution": "Some of these results are doubtful; see the notes after them.", "structure": {"cell": {"a": 8.147, "b": 16.047, "c": 3.628, "beta": 101.41}, "sites": [["Ca", "4b", 0, 0.1144, 0], ["Ca", "4b", 0.1287, 0.3186, 0.3379], ["La", "2a", 0.3533, 0, 0.6652], ["B", "2a", 0.7411, 0, 0.3764], ["B", "4b", 0.3129, 0.1958, 0.7577], ["O", "2a", 0.1734, 0, 0.0819], ["O", "2a", 0.5682, 0, 0.279], ["O", "4b", 0.1601, 0.1688, 0.5587], ["O", "4b", 0.3221, 0.2706, 0.9453], ["O", "4b", 0.326, 0.4252, 0.4247], ["O", "4b", 0.4554, 0.1485, 0.7629]], "relaxed_in": "r²SCAN", "starting_structure": "a measured one from the Crystallography Open Database"}, "values": {"spontaneous_polarisation_μC_per_cm2": null, "switching_barrier_upper_bound_meV_per_atom": 157, "polar_well_depth_upper_bound_meV_per_atom": 137, "ideal_switching_field_upper_bound_MV_per_cm": 167, "polarisation_by_this_route_μC_per_cm2": 28.5, "its_components_along_the_axes_μC_per_cm2": {"a": -20.7, "c": -24.1}, "quanta_between_branches_μC_per_cm2": {"a": 56.1, "c": 25.0}, "shifts_along_the_polarisation_Å": {"Ca1": 0.11, "Ca2": 0.54, "La": 0.16, "B1": 0.13, "B2": 0.11, "O1": -0.17, "O2": 0.25, "O3": 0.31, "O4": -0.41, "O5": -0.38, "O6": 0.45}, "reference_band_gap_eV": 3.61, "reference_energy_above_the_crystal_meV_per_atom": 137, "reference_structure": {"space_group": "Immm", "cell": {"a": 3.714, "b": 8.347, "c": 16.241}, "sites": [["Ca", "8l", 0, 0.2077, 0.3696], ["La", "2a", 0, 0, 0], ["B", "2d", 0.5, 0, 0.5], ["B", "4i", 0, 0, 0.1968], ["O", "4h", 0, 0.3086, 0.5], ["O", "4i", 0, 0, 0.2797], ["O", "4j", 0.5, 0, 0.4222], ["O", "8l", 0, 0.1412, 0.151]]}}, "ground_state": {"method": "r²SCAN", "program": "dft", "energy_above_hull_meV_per_atom": 1, "magnetic_order": "none"}, "notes_on_the_results": {"notes": ["The polarisation is given as this route's and not as the crystal's, since the route breaks covalent bonds of B and O, and so doesn't show that a field could reverse the crystal.", "The shifts of the crystal's sites run from the reference to the crystal, and are measured from the mean of the O atoms. The largest shift in any direction is 1.18 Å, of Ca.", "The path has a hump, 58% of the way from the crystal to the reference. It may be far smaller or absent on a better path, and another route could be easier. Without the hump, the barrier would be the reference's own height.", "The path has a gap at every point that was calculated."]}, "run_times": {"this_property": ["The learned potential PET-OMat, screening of polarisation-switching paths (18 atoms, 2 paths): 13 s on 4 vCPUs (AMD EPYC).", "r²SCAN relaxation, 3 runs (18 atoms): from 14 s (160 k-points, 2 steps) to 2.6 min (48 k-points, 17 steps) on 16 vCPUs, summing to 3.3 min.", "r²SCAN single point with band energies (18 atoms, 40 k-points, bands at 110 k-points): 9 s on 16 vCPUs (AMD EPYC).", "r²SCAN single point with band energies (18 atoms, 40 k-points, bands at 11 k-points): 13 s on 4 vCPUs (Intel Xeon).", "r²SCAN single point with Berry-phase polarisation, 8 runs (18 atoms, 63 k-points): 46 to 74 s each on 4 vCPUs, summing to 8.5 min.", "Together these used 90 vCPU-minutes."]}}